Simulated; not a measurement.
{"series": "Zn(Me-amd)* → Zn* + Me-amd* (Me-amd is N,N'-dimethylacetamidinate, C4H9N2), on the clean faces of conductors", "what_changes": "the face", "about": "These values are gathered from the members' own records, and the series may have further members that aren't given here. A pair of members is compared in the methods that have both. The methods disagree on it if two put it in opposite orders, each by more than any stated margin, and it's otherwise too close to tell if one is within that margin. Signs are counted likewise. A percentage is null where the mean size is within the margin. Agreement between methods doesn't show that they're right.", "quantities": [{"quantity": "the reaction's energy, in eV", "methods_and_checks": ["Plane-wave PAW DFT. rev-vdW-DF2 made the structures and vibrations, from starts that learned potentials proposed, and r²SCAN+rVV10, optB88-vdW and RPBE are single points on those structures. optB88-vdW is close kin to rev-vdW-DF2, so their agreement shows little, and RPBE has no dispersion, so it binds large fragments too weakly. A star marks what is adsorbed. Each fragment is alone in its cell on a clean face, where a film that grows is crowded and rough. Energies are electronic, with no zero-point energy unless they say so. Against 9 binding energies of H, O and small molecules on Ru, Rh and Ir, derived from measurements, the mean absolute error was 0.33 eV (29% of the mean size) in rev-vdW-DF2, 0.49 (43%) in r²SCAN+rVV10, 0.33 (29%) in optB88-vdW and 0.29 (25%) in RPBE. In rev-vdW-DF2, all of them were too strong. RPBE's error is mostly that of NH₃ and two alkanes, which it binds too weakly or not at all. In rev-vdW-DF2, 7 differences between them of over 0.2 eV (0.61 on average) were 25% off, and 100% had the right sign. So rev-vdW-DF2 missed our pass mark (0.2 eV and 25%, with differences under 50% off and 85% right in sign). Trends between faces are barely tested. No measured case had a halogen, a precursor or a large ligand, or was on Mo or a compound. In all 26 whole reactions that were checked against tabulated enthalpies (of metal halides, carbonyls and RuO₄), all four methods put the way from the gaseous precursor to the film too far uphill, by a mean 1.6 to 1.9 eV a molecule (47% to 57% of the mean size). Their spread doesn't show this error, and how it's shared among the steps is unknown."], "members": [{"member": "Co(0001)", "rev-vdW-DF2": -0.47, "r²SCAN+rVV10": -0.34, "optB88-vdW": -0.42, "RPBE": -0.11}, {"member": "Cu(111)", "rev-vdW-DF2": -0.01, "r²SCAN+rVV10": 0.05, "optB88-vdW": 0.0, "RPBE": 0.25}, {"member": "Ir(111)", "rev-vdW-DF2": -0.34, "r²SCAN+rVV10": -0.29, "optB88-vdW": -0.33, "RPBE": -0.46}, {"member": "Ni(111)", "rev-vdW-DF2": -0.4, "r²SCAN+rVV10": -0.43, "optB88-vdW": -0.36, "RPBE": 0.0}, {"member": "Rh(111)", "rev-vdW-DF2": -0.26, "r²SCAN+rVV10": -0.16, "optB88-vdW": -0.26, "RPBE": -0.39}, {"member": "Ru(0001)", "rev-vdW-DF2": -0.42, "r²SCAN+rVV10": -0.37, "optB88-vdW": -0.37, "RPBE": -0.38}], "agreement": {"margin": 0.05, "all methods but RPBE": {"on_each_member's_sign": {"agree": 5, "disagree": 0, "too_close_to_tell": 1}, "on_each_pair's_order": {"agree": 9, "disagree": 1, "too_close_to_tell": 5}}, "all methods": {"on_each_member's_sign": {"agree": 4, "disagree": 0, "too_close_to_tell": 2}, "on_each_pair's_order": {"agree": 6, "disagree": 7, "too_close_to_tell": 2}}, "r²SCAN+rVV10 against rev-vdW-DF2": {"on_each_member's_sign": {"agree": 5, "disagree": 0, "too_close_to_tell": 1}, "on_each_pair's_order": {"agree": 11, "disagree": 1, "too_close_to_tell": 3}, "mean_difference": 0.06, "mean_absolute_difference_as_percent_of_the_mean_size": 22.1, "mean_absolute_difference_in_changes_between_members_as_percent_of_their_mean_size": 33.8}, "optB88-vdW against rev-vdW-DF2": {"on_each_member's_sign": {"agree": 5, "disagree": 0, "too_close_to_tell": 1}, "on_each_pair's_order": {"agree": 11, "disagree": 0, "too_close_to_tell": 4}, "mean_difference": 0.0267, "mean_absolute_difference_as_percent_of_the_mean_size": 8.4, "mean_absolute_difference_in_changes_between_members_as_percent_of_their_mean_size": 14.1}, "RPBE against rev-vdW-DF2": {"on_each_member's_sign": {"agree": 4, "disagree": 0, "too_close_to_tell": 2}, "on_each_pair's_order": {"agree": 7, "disagree": 5, "too_close_to_tell": 3}, "mean_difference": 0.135, "mean_absolute_difference_as_percent_of_the_mean_size": 68.9, "mean_absolute_difference_in_changes_between_members_as_percent_of_their_mean_size": 151.8}}}, {"quantity": "the barrier, as the rise from the reactants to the highest of them, the top and the products, in eV", "methods_and_checks": ["Plane-wave PAW DFT. rev-vdW-DF2 made the structures and vibrations, from starts that learned potentials proposed, and r²SCAN+rVV10, optB88-vdW and RPBE are single points on those structures. optB88-vdW is close kin to rev-vdW-DF2, so their agreement shows little, and RPBE has no dispersion, so it binds large fragments too weakly. A star marks what is adsorbed. Each fragment is alone in its cell on a clean face, where a film that grows is crowded and rough. Energies are electronic, with no zero-point energy unless they say so. Against 15 barriers of small molecules on Ru, Rh, Ir and NiAl, derived from measurements (three are those of functionals that match molecular beams, one of them RPBE), the mean absolute error was 0.41 eV (46% of the mean size) in rev-vdW-DF2, 0.50 (55%) in r²SCAN+rVV10, 0.35 (39%) in optB88-vdW and 0.16 (18%) in RPBE. On average rev-vdW-DF2 put the 7 from the gas 0.56 eV (77%) too low, the 5 splittings on the surface 0.29 eV (31%) too low and the 3 recombinations 0.28 eV (22%) too high. In rev-vdW-DF2, 29 differences between them of over 0.2 eV (0.87 on average) were 58% off, and 86% had the right sign. So rev-vdW-DF2 missed our pass mark (0.2 eV and 25%, with differences under 50% off and 85% right in sign). RPBE met it. Trends between faces are barely tested. No measured case had a halogen, a precursor or a large ligand, or was on Mo or a silicide. In all 26 whole reactions that were checked against tabulated enthalpies (of metal halides, carbonyls and RuO₄), all four methods put the way from the gaseous precursor to the film too far uphill, by a mean 1.6 to 1.9 eV a molecule (47% to 57% of the mean size). Their spread doesn't show this error, and how it's shared among the steps is unknown."], "members": [{"member": "Co(0001)", "note": "On a rigid slab the saddle has no imaginary mode, so its lowest one is left out of the rates.", "rev-vdW-DF2": 0.01, "r²SCAN+rVV10": 0.18, "optB88-vdW": 0.11, "RPBE": 0.7}, {"member": "Cu(111)", "note": "On a rigid slab the saddle has no imaginary mode, so its lowest one is left out of the rates.", "rev-vdW-DF2": 0.05, "r²SCAN+rVV10": 0.1, "optB88-vdW": 0.04, "RPBE": 0.39}, {"member": "Ir(111)", "note": "In DFT a rough band between a minimum of the reactants and one of the products showed no saddle above both, so the top is the highest minimum on it.", "rev-vdW-DF2": 0.0, "r²SCAN+rVV10": 0.0, "optB88-vdW": 0.0, "RPBE": 0.0}, {"member": "Ni(111)", "rev-vdW-DF2": 0.16, "r²SCAN+rVV10": 0.13, "optB88-vdW": 0.23, "RPBE": 0.9}, {"member": "Rh(111)", "rev-vdW-DF2": 0.01, "r²SCAN+rVV10": 0.07, "optB88-vdW": 0.0, "RPBE": 0.0}, {"member": "Ru(0001)", "rev-vdW-DF2": 0.01, "r²SCAN+rVV10": 0.05, "optB88-vdW": 0.01, "RPBE": 0.01}], "agreement": {"margin": 0.05, "all methods but RPBE": {"on_each_member's_sign": {"agree": 1, "disagree": 0, "too_close_to_tell": 5}, "on_each_pair's_order": {"agree": 3, "disagree": 0, "too_close_to_tell": 12}}, "all methods": {"on_each_member's_sign": {"agree": 1, "disagree": 0, "too_close_to_tell": 5}, "on_each_pair's_order": {"agree": 3, "disagree": 0, "too_close_to_tell": 12}}, "r²SCAN+rVV10 against rev-vdW-DF2": {"on_each_member's_sign": {"agree": 1, "disagree": 0, "too_close_to_tell": 5}, "on_each_pair's_order": {"agree": 3, "disagree": 0, "too_close_to_tell": 12}, "mean_difference": 0.0483, "mean_absolute_difference_as_percent_of_the_mean_size": null, "mean_absolute_difference_in_changes_between_members_as_percent_of_their_mean_size": 129.3}, "optB88-vdW against rev-vdW-DF2": {"on_each_member's_sign": {"agree": 1, "disagree": 0, "too_close_to_tell": 5}, "on_each_pair's_order": {"agree": 5, "disagree": 0, "too_close_to_tell": 10}, "mean_difference": 0.025, "mean_absolute_difference_as_percent_of_the_mean_size": null, "mean_absolute_difference_in_changes_between_members_as_percent_of_their_mean_size": 85.9}, "RPBE against rev-vdW-DF2": {"on_each_member's_sign": {"agree": 1, "disagree": 0, "too_close_to_tell": 5}, "on_each_pair's_order": {"agree": 5, "disagree": 0, "too_close_to_tell": 10}, "mean_difference": 0.293, "mean_absolute_difference_as_percent_of_the_mean_size": null, "mean_absolute_difference_in_changes_between_members_as_percent_of_their_mean_size": 669.6}}}]}